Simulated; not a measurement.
{"formula": "Mg2Cd3Se5", "space_group": "I-4m2", "property": "point defect", "of": {"defect": "Mg on Cd's site", "site": ["Cd", "2a", 0, 0, 0]}, "method": {"name": "HSE06 supercell at one k-point, with the atoms held where r²SCAN+rVV10 left them after a search in PBEsol, and corrected for its size", "program": "VASP 6.6.1, with our DFT code for the band gap and the permittivities, and pydefect 0.10.1 for the correction"}, "notes": ["Charges from +2 to −2 were calculated, in a supercell of 50 atoms whose images lie 9.6 Å apart. There, at one mean-value k-point, away from Γ, VASP relaxed 15 defect structures with PBEsol, and then, with r²SCAN+rVV10, the best at each charge that the defect held. A relaxation stops, often at its first step in the second functional, once it is predicted to gain under 4 meV more in the first or 8 meV in the second, and that gain is counted. One that runs out of steps may have up to 50 meV left. The size correction (after Kumagai and Oba) uses a static permittivity of 8.2 to 8.4 by axis. Of two sites it is on the one that is lowest at a charge of 0, by 0.01 eV in PBEsol. Its other charges were started only there, and on another site its levels may differ.", "VASP then ran HSE06 on one of the defect's structures and on the perfect cell, with the atoms held. Those are the states that were stable in r²SCAN or might become so, and the hybrid hasn't tested any other charge. The valence-band top is the perfect cell's highest level, moved by r²SCAN's step from its k-point to the true top, and the gap of 2.3 eV is HSE06's by our DFT code.", "An electron that might trap itself beside it wasn't sought. Only the nearest neighbours are listed, so longer bonds may be left out.", "The remaining notes are on the crystal's structure and ground state.", "The gap in r²SCAN+rVV10 is typically 20 to 30% too narrow, by our tests."], "values": {"host_band_gap_eV": 2.25, "stable_charges": [0], "transition_levels": []}, "structure": {"cell": {"a": 4.272, "c": 30.034}, "sites": [["Mg", "4e", 0, 0, 0.4008], ["Cd", "2a", 0, 0, 0], ["Cd", "4e", 0, 0, 0.1984], ["Se", "2c", 0, 0.5, 0.25], ["Se", "4f", 0, 0.5, 0.0518], ["Se", "4f", 0, 0.5, 0.6466]], "relaxed_in": "r²SCAN+rVV10", "starting_structure": "a calculated one, made by putting other elements into a structure from the Materials Project or the Crystallography Open Database and relaxing it with the learned potential PET-OMat"}, "ground_state": {"method": "r²SCAN+rVV10", "program": "our DFT code", "energy_above_hull_meV_per_atom": 12, "magnetic_order": "none"}, "notes_on_the_results": {"notes": ["The defect is neutral at every Fermi level, with no level found in the gap. No positive state was found to be stable in the gap. No negative state was found to be stable in the gap.", "Counting from the valence-band top, the study from r²SCAN+rVV10's energies, in the same gap, has no level in the gap.", "At a charge of 0, it has 4 Se at 2.58 Å, where Cd had 4 Se at 2.64 Å."], "on_the_method": {"known_error": "This sort of defect wasn't checked systematically, but donors' levels deeper than 0.1 eV were 0.3 eV from measured ones on average, and anion vacancies' 0.5 eV."}}, "run_times": {"this_property": ["Our DFT code, r²SCAN single point, 2 runs (10 atoms): 13 s (49 k-points) and 19 s (144 k-points) on 4 vCPUs (AMD EPYC).", "Our DFT code, r²SCAN single point with band energies, 2 runs (10 atoms, 49 k-points): 12 s (bands at 3 k-points) and 20 s (bands at 33 k-points) on 4 vCPUs (AMD EPYC).", "Our DFT code, HSE06 single point (10 atoms, 49 k-points): 53 s on 16 vCPUs (AMD EPYC).", "Our DFT code, r²SCAN single point with band energies (10 atoms, 81 k-points, bands at 4 k-points): 10 s on 4 vCPUs (Intel Xeon 6975P-C).", "Our DFT code, r²SCAN DFPT Γ-point phonons, permittivity and Born charges with their ground state (10 atoms, 81 k-points, further k-points of its own for the field's response): 3.2 min on 4 vCPUs (Intel Xeon 6975P-C).", "pydefect, finite-size charge corrections, 14 runs: 2 to 4 s each on 4 vCPUs (AMD EPYC), summing to 31 s.", "Its runs, timed or not, include those on the perfect crystal, and the semilocal search for the defect's structures."]}}